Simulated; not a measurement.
{"formula": "CrVO3", "space_group": "P-1", "property": "altermagnetism and spin splitting", "method": {"name": "r²SCAN+U (U = 1 eV on Cr and 1 eV on V)", "program": "dft", "known_error": "Its classing of a given order agreed with a second analysis for all 137 antiferromagnets in our tests, so it is as sure as the calculated order and structure."}, "notes": ["These values belong to the calculated collinear order, which may well not be the real one, and another order would have others.", "The remaining notes are on the crystal's structure and ground state.", "In our tests on oxides, the gap in r²SCAN with a U missed measured ones by 0.5 eV on average, and was about as often too wide as too narrow.", "r²SCAN+U can choose the wrong magnetic order, or give one to a crystal that really has none."], "values": {"is_altermagnet": false, "largest_spin_moment_within_a_sphere_μB": 2.4}, "structure": {"cell": {"a": 4.99, "b": 5.409, "c": 8.652, "alpha": 74.49, "beta": 89.97, "gamma": 63.03}, "sites": [["Cr", "2i", 0.022, 0.458, 0.1757], ["Cr", "2i", 0.2287, 0.0402, 0.5765], ["V", "2i", 0.2742, 0.949, 0.9229], ["V", "2i", 0.476, 0.5522, 0.3256], ["O", "2i", 0.0251, 0.75, 0.2796], ["O", "2i", 0.0295, 0.7466, 0.9715], ["O", "2i", 0.0653, 0.7533, 0.6239], ["O", "2i", 0.4275, 0.2534, 0.8751], ["O", "2i", 0.4694, 0.2509, 0.2231], ["O", "2i", 0.4717, 0.2475, 0.5273]], "relaxed_in": "r²SCAN+U (U = 1 eV on Cr and 1 eV on V)", "starting_structure": "a calculated one from the Materials Project"}, "ground_state": {"method": "r²SCAN+U", "program": "dft", "energy_above_hull_meV_per_atom": 7, "magnetic_order": "antiferromagnetic"}, "notes_on_the_results": {"notes": ["In the calculated order, spins are opposed in all of the Cr1–V1 pairs at 2.73 Å and in all of the Cr2–Cr2 pairs at 2.89 Å. An element's sites are numbered as they come in the structure. The real crystal's pattern can be another.", "It isn't an altermagnet, since a translation takes one spin's atoms to the other's, which makes the two spins' bands the same at every k-point. None of the orders that were searched is one."]}}